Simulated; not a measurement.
{"formula": "DyRu2SiC", "space_group": "Cmcm", "property": "surface energy and work function", "of": {"face": "(0 0 1)", "terminations": ["DySi, with Ru at 1.37 Å beneath it as cut", "Ru, with C at 0.40 Å beneath it as cut"]}, "method": {"name": "r²SCAN on a slab", "program": "our DFT code", "known_error": "In our r²SCAN tests, work functions were 0.2 eV too low on average and up to 0.7 (37 faces of 16 crystals), and five elements' mean surface energies within 21% of measurement; compounds' are untested."}, "notes": ["The surface stress is rough: in our test on one face of a metal, it went from 0.8 to 1.9 N/m with the mesh and the thickness.", "The cut breaks 23.9 Dy–Ru (3.16 to 3.47 Å), 14.3 Ru–Si (2.45 to 2.47 Å), 9.5 Dy–C (2.65 Å), 4.8 Dy–Dy (3.71 Å) and 4.8 Ru–Ru (2.75 Å) bonds per nm², for the two new faces together.", "The slab's two sides differ, so its energy and stress are their means, and any pair of numbers is in the order of the terminations.", "The slab is bare and stoichiometric. A learned potential (PET-OMat) chose its cut and starting positions, from which r²SCAN relaxed it, with its middle held. A reconstruction may have been missed, and no other thickness was tried.", "The remaining notes are on the crystal's structure and ground state.", "Dy is calculated as trivalent, with its 4f electrons held in the core, so their moment and levels are left out. Its PAW file is pslibrary's, regenerated with an added f projector that was set by agreement with VASP."], "values": {"mean_surface_energy_J_per_m2": 2.22, "work_function_eV": [3.27, 4.58], "mean_tensile_surface_stress_averaged_over_directions_N_per_m": 1.3, "outer_atoms_move_out_from_slab_middle_A": [{"Dy": -0.25, "Si": -0.11}, {"Ru": -0.22}]}, "structure": {"cell": {"a": 3.794, "b": 11.046, "c": 7.105}, "sites": [["Dy", "4c", 0, 0.452, 0.25], ["Ru", "8f", 0, 0.164, 0.0568], ["Si", "4c", 0, 0.7306, 0.25], ["C", "4a", 0, 0, 0]], "relaxed_in": "r²SCAN", "starting_structure": "a calculated one from the Materials Project", "slab": {"atoms": 20, "thickness_A": 14.2, "surface_cell": {"a": 3.79, "b": 5.84, "gamma": 71.0}}}, "ground_state": {"method": "r²SCAN", "program": "our DFT code", "energy_above_hull_meV_per_atom": 0, "magnetic_order_without_4f_moments": "none"}, "notes_on_the_results": {"notes": ["Another cut of this face gives 2.26 J/m²."]}, "run_times": {"this_property": ["The learned potential PET-OMat, first guess at the structure, which DFT may not use (10 atoms): 13 s on 4 vCPUs (AMD EPYC).", "The learned potential PET-OMat, screening and relaxations of candidate slabs, 3 runs (at most 112 atoms): from 32 s (1 face) to 5.4 min (15 faces) on 16 vCPUs (AMD EPYC), summing to 6.8 min.", "Our DFT code, r²SCAN relaxation in a fixed cell (50 atoms, 28 k-points, cell with vacuum, 6 steps): 5 s on one H100 GPU.", "Our DFT code, r²SCAN relaxation in a fixed cell (40 atoms, 35 k-points, cell with vacuum, 7 steps): 97 s on 16 vCPUs (AMD EPYC).", "Our DFT code, r²SCAN single point (50 atoms, 60 k-points, cell with vacuum): 61 s on 16 vCPUs (AMD EPYC).", "Our DFT code, r²SCAN single point, 3 runs: from 80 s (20 atoms, 800 k-points) to 4.8 min (40 atoms, 80 k-points, cell with vacuum) on 4 vCPUs, summing to 9.3 min.", "Our DFT code, r²SCAN relaxation in a fixed cell, 2 runs (cell with vacuum, 5 steps): 44 s (20 atoms, 100 k-points) and 45 s (60 atoms, 24 k-points) on 16 vCPUs.", "Our DFT code, r²SCAN single point, 4 runs: from 11 s (10 atoms, 2,250 k-points) to 2.2 min (60 atoms, 40 k-points, cell with vacuum) on 16 vCPUs, summing to 4.1 min.", "Together these used 4.6 vCPU-hours and 5 s of an H100.", "These runs were for 4 cuts of its faces together."]}}